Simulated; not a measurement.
{"material": "VAu₂ on O-terminated diamond(111)", "family": "contacts to diamond", "design": {"semiconductor": "diamond", "face": "(111)", "contact": "VAu2", "termination": "O"}, "name": "VAu₂ on O-terminated diamond(111)", "semiconductor": "diamond", "semiconductor_face": "(111)", "contact": "VAu2", "contact_structure": "relaxed from COD 1510476", "contact_space_group": "Cmcm", "spin": "none, so any magnetic order is left out", "terminating_element": "O", "segregated_element": null, "method": "Periodic cells of alternating semiconductor and contact, each with two interfaces and its own orientation of the contact, which takes the strain. The learned potential PET-MAD chose each cell's endings and arrangement. Our DFT code then relaxed all but the semiconductor's middle in r²SCAN (PAW, 480 eV). A barrier joins r²SCAN's Fermi level to the bulk's HSE06 band edges through the electrostatic potential in that middle, with spin–orbit coupling in the valence edge. It and the interface energy are means of the cell's two interfaces. The interface energy is against the bulk semiconductor and the strained contact, whose strain energy is the learned potential's, at the chemical potentials given, which are in the middle of any range that is left free, and against the pure element for any added atoms. That with no reservoir has each cell at the potentials that favour it least, of those that the two crystals allow. A relaxation has settled once its forces are under 0.12 eV/Å and the next step promises under 0.03 eV, or once they are under 0.35 eV/Å and two steps have gained under 0.03 eV.", "check_against_measurements": {"summary": "This method failed its comparison with measurements on such contacts. Against published hole barriers of 38 contacts on bare or terminated diamond, it was 0.62 eV off (root mean square), and 0.31 eV too high on average. The difference between two contacts or terminations was 0.66 eV off, which ties with the 0.67 eV of predicting none. Compounds and interface energies are unchecked. That comparison came before terminated faces were made to keep their order, and a rerun of most of those cases was no better. The calculated gap is 5.30 eV, against a measured 5.47 (as quoted by Baumann and Nemanich, Journal of Applied Physics 83, 2072, 1998). So these values are this method's, and aren't known to be a real contact's.", "properties": {}}, "notes": ["the interface energy includes the added atoms' binding, against their own gas or crystal, so it can be negative", "every interface is clean and at 0 K; the search lets the outer 3 to 4 Å of each crystal mix, which for a reactive metal can take up most or all of the contact, as that may be only 11 Å thick", "the search is short and can miss the lowest arrangement, and the barriers have no image lowering or band bending", "the k-mesh is shifted to leave out the zone's centre, so states at a band's very edge aren't sampled; a negative barrier means that the Fermi level lies in the band, and its size is rough", "VASP supplied the band edges' small steps from the k-mesh to the true extrema, and the spin–orbit shift", "each face has one terminating atom for each of its outer atoms, and the search favoured arrangements that keep that layer on it under the contact"], "electron_barrier_eV": 3.51, "hole_barrier_eV": 1.78, "hse06_band_gap_eV": 5.3, "interface_energy_J_per_m2": -5.19, "interface_energy_with_no_reservoir_J_per_m2": -5.19, "values_are": "means over the cells", "cells_without_a_result": 0, "barrier_standard_error_eV": 0.37, "barrier_standard_error_is": "from the 0.52 eV by which such a contact's cells usually scatter", "chemical_potentials_against_the_elements_eV": {"C": 0.0, "V": 0.02, "Au": 0.02}, "cells": [{"contact_face": "(100)", "contact_strains_percent": [3.1, -6.1], "area_angstrom2": 22.0, "formula": "C72Au12O8V8", "electron_barrier_eV": 3.57, "hole_barrier_eV": 1.72, "interface_energy_J_per_m2": -5.38, "k_mesh": [6, 6, 1], "largest_force_eV_per_angstrom": 0.331, "relaxation_settled": true, "thickest_mixed_layer_angstrom": 0.0, "contact_atoms": 20, "contact_atoms_over_3.6_angstrom_from_the_semiconductors": 16, "structure_from_the_learned_potential": {"lattice_angstrom": [[0.0, 4.361, 0.0], [-5.035, 0.0, 0.0], [0.01, 0.011, 35.514]], "species": ["Au", "Au", "Au", "Au", "V", "V", "O", "O", "O", "O", "C", "C", "C", "C", "C", "C", "C", "C", "C", "C", "C", "C", "C", "C", "C", "C", "C", "C", "C", "C", "C", "C", "C", "C", "C", "C", "C", "C", "C", "C", "C", "C", "C", "C", "C", "C", "C", "C", "C", "C", "C", "C", "C", "C", "C", "C", "C", "C", "C", "C", "C", "C", "C", "C", "C", "C", "C", "C", "C", "C", "C", "C", "C", "C", "C", "C", "C", "C", "C", "C", "C", "C", "O", "O", "O", "O", "V", "V", "Au", "Au", "Au", "Au", "V", "V", "Au", "Au", "Au", "Au", "V", "V"], "cartesian_positions_angstrom": [[-0.288, 0.101, -14.183], [-3.502, 2.282, -14.18], [-0.972, 2.277, -12.588], [-2.815, 0.098, -12.589], [-0.128, 0.076, -11.083], [-3.655, 2.258, -11.08], [-3.794, 0.742, -9.888], [-5.022, 2.925, -9.887], [-2.516, 2.894, -9.868], [-1.262, 0.72, -9.87], [-2.517, 2.905, -8.474], [-1.259, 0.719, -8.478], [-3.782, 0.728, -8.472], [-5.029, 2.911, -8.468], [-1.26, 3.63, -7.959], [-2.518, 1.451, -7.966], [-3.776, 3.636, -7.954], [-0.001, 1.454, -7.958], [-1.262, 3.637, -6.416], [-2.515, 1.458, -6.423], [-5.04, 1.449, -6.417], [-3.772, 3.628, -6.413], [-1.256, 2.185, -5.905], [0.004, 4.355, -5.905], [-3.78, 2.173, -5.902], [-2.521, 0.008, -5.903], [-5.038, 4.357, -4.366], [-3.775, 2.181, -4.36], [-1.26, 2.181, -4.366], [-2.516, 0.003, -4.362], [-3.78, 0.724, -3.855], [-0.001, 2.905, -3.852], [-1.256, 0.727, -3.852], [-2.516, 2.91, -3.851], [-3.777, 0.727, -2.313], [0.0, 2.907, -2.313], [-1.259, 0.727, -2.313], [-2.518, 2.907, -2.313], [-2.518, 1.454, -1.799], [-3.777, 3.634, -1.799], [0.0, 1.454, -1.799], [-1.259, 3.634, -1.799], [-2.518, 1.454, -0.257], [-3.777, 3.634, -0.257], [0.0, 1.454, -0.257], [-1.259, 3.634, -0.257], [-1.259, 2.18, 0.257], [-2.518, 4.361, 0.257], [-3.777, 2.18, 0.257], [0.0, 4.361, 0.257], [-1.259, 2.18, 1.799], [-2.518, 4.361, 1.799], [-3.777, 2.18, 1.799], [0.0, 4.361, 1.799], [0.0, 2.907, 2.313], [-1.259, 0.727, 2.313], [-2.518, 2.907, 2.313], [-3.777, 0.727, 2.313], [-0.002, 2.908, 3.854], [-1.261, 0.728, 3.853], [-2.522, 2.908, 3.855], [-3.775, 0.724, 3.851], [0.0, 1.452, 4.366], [-1.261, 3.634, 4.368], [-2.518, 1.454, 4.367], [-3.781, 3.634, 4.368], [-1.261, 3.636, 5.906], [-2.517, 1.453, 5.904], [-0.003, 1.455, 5.908], [-3.779, 3.629, 5.908], [-2.521, -0.001, 6.417], [-1.262, 2.181, 6.415], [-3.775, 2.176, 6.424], [-5.037, 4.363, 6.422], [-2.521, -0.001, 7.956], [-1.26, 2.182, 7.954], [-0.004, 4.357, 7.967], [-3.778, 2.176, 7.969], [-1.268, 0.732, 8.469], [-2.51, 2.91, 8.471], [-3.777, 0.72, 8.48], [-0.003, 2.9, 8.481], [-3.781, 0.72, 9.874], [-5.032, 2.899, 9.875], [-2.491, 2.93, 9.89], [-1.286, 0.751, 9.888], [-1.137, 2.265, 11.088], [-2.645, 0.087, 11.09], [-0.288, 0.111, 12.584], [-3.485, 2.291, 12.588], [-2.795, 0.114, 14.172], [-0.976, 2.296, 14.173], [-3.652, 2.295, 15.572], [-0.118, 0.116, 15.573], [-2.792, 0.114, 16.964], [-0.98, 2.294, 16.965], [-0.273, 0.113, 18.539], [-3.497, 2.294, 18.541], [-1.134, 2.294, 19.936], [-2.634, 0.115, 19.936]]}, "structure_relaxed_in_r2scan": {"lattice_angstrom": [[0.0, 4.361, 0.0], [-5.035, 0.0, 0.0], [0.002, 0.002, 35.332]], "species": ["Au", "Au", "Au", "Au", "V", "V", "O", "O", "O", "O", "C", "C", "C", "C", "C", "C", "C", "C", "C", "C", "C", "C", "C", "C", "C", "C", "C", "C", "C", "C", "C", "C", "C", "C", "C", "C", "C", "C", "C", "C", "C", "C", "C", "C", "C", "C", "C", "C", "C", "C", "C", "C", "C", "C", "C", "C", "C", "C", "C", "C", "C", "C", "C", "C", "C", "C", "C", "C", "C", "C", "C", "C", "C", "C", "C", "C", "C", "C", "C", "C", "C", "C", "O", "O", "O", "O", "V", "V", "Au", "Au", "Au", "Au", "V", "V", "Au", "Au", "Au", "Au", "V", "V"], "cartesian_positions_angstrom": [[-0.276, 0.128, -14.108], [-3.501, 2.308, -14.108], [-0.992, 2.309, -12.583], [-2.784, 0.128, -12.584], [-0.126, 0.069, -11.075], [-3.649, 2.25, -11.074], [-3.781, 0.742, -9.879], [-5.026, 2.925, -9.876], [-2.519, 2.923, -9.862], [-1.259, 0.733, -9.86], [-2.521, 2.9, -8.487], [-1.259, 0.721, -8.485], [-3.783, 0.734, -8.479], [-5.024, 2.91, -8.477], [-1.258, 3.629, -7.976], [-2.518, 1.451, -7.962], [-3.775, 3.639, -7.961], [-0.0, 1.454, -7.958], [-1.256, 3.625, -6.432], [-2.521, 1.444, -6.418], [-5.037, 1.456, -6.417], [-3.781, 3.635, -6.421], [-1.263, 2.177, -5.906], [-0.005, 4.36, -5.908], [-3.776, 2.181, -5.904], [-2.515, -0.012, -5.911], [-5.038, 4.366, -4.366], [-3.781, 2.174, -4.363], [-1.258, 2.178, -4.364], [-2.517, -0.008, -4.369], [-3.773, 0.72, -3.853], [-0.0, 2.912, -3.855], [-1.265, 0.725, -3.854], [-2.52, 2.9, -3.854], [-3.777, 0.727, -2.313], [0.0, 2.907, -2.313], [-1.259, 0.727, -2.313], [-2.518, 2.907, -2.313], [-2.518, 1.454, -1.799], [-3.777, 3.634, -1.799], [0.0, 1.454, -1.799], [-1.259, 3.634, -1.799], [-2.518, 1.454, -0.257], [-3.777, 3.634, -0.257], [0.0, 1.454, -0.257], [-1.259, 3.634, -0.257], [-1.259, 2.18, 0.257], [-2.518, 4.361, 0.257], [-3.777, 2.18, 0.257], [0.0, 4.361, 0.257], [-1.259, 2.18, 1.799], [-2.518, 4.361, 1.799], [-3.777, 2.18, 1.799], [0.0, 4.361, 1.799], [0.0, 2.907, 2.313], [-1.259, 0.727, 2.313], [-2.518, 2.907, 2.313], [-3.777, 0.727, 2.313], [0.006, 2.901, 3.855], [-1.261, 0.73, 3.854], [-2.513, 2.905, 3.855], [-3.78, 0.726, 3.854], [-0.001, 1.449, 4.374], [-1.252, 3.635, 4.362], [-2.522, 1.452, 4.37], [-3.774, 3.633, 4.368], [-1.255, 3.63, 5.903], [-2.519, 1.452, 5.911], [0.003, 1.454, 5.916], [-3.776, 3.632, 5.91], [-2.514, -0.005, 6.414], [-1.26, 2.179, 6.419], [-3.774, 2.181, 6.429], [-5.036, 4.36, 6.423], [-2.515, -0.003, 7.952], [-1.258, 2.178, 7.956], [-0.006, 4.362, 7.969], [-3.77, 2.176, 7.974], [-1.271, 0.732, 8.483], [-2.505, 2.912, 8.48], [-3.772, 0.715, 8.485], [-0.001, 2.9, 8.482], [-3.775, 0.722, 9.864], [-5.04, 2.91, 9.861], [-2.498, 2.93, 9.884], [-1.274, 0.746, 9.887], [-1.125, 2.249, 11.086], [-2.65, 0.068, 11.087], [-0.269, 0.13, 12.59], [-3.506, 2.311, 12.591], [-2.796, 0.13, 14.12], [-0.98, 2.31, 14.12], [-3.625, 2.304, 15.53], [-0.15, 0.123, 15.53], [-2.799, 0.123, 16.908], [-0.976, 2.304, 16.908], [-0.281, 0.123, 18.436], [-3.494, 2.304, 18.436], [-1.11, 2.304, 19.815], [-2.665, 0.123, 19.815]]}}, {"contact_face": "(110)", "contact_strains_percent": [3.6, -6.1], "area_angstrom2": 22.0, "formula": "C80Au13O8V8", "electron_barrier_eV": 3.45, "hole_barrier_eV": 1.85, "interface_energy_J_per_m2": -4.99, "rough_electron_barriers_at_the_semiconductors_upper_and_lower_faces_from_the_field_in_its_middle_eV": [3.52, 3.38], "k_mesh": [6, 6, 1], "largest_force_eV_per_angstrom": 0.292, "relaxation_settled": true, "thickest_mixed_layer_angstrom": 0.0, "contact_atoms": 21, "contact_atoms_over_3.6_angstrom_from_the_semiconductors": 17, "structure_from_the_learned_potential": {"lattice_angstrom": [[0.0, 4.361, 0.0], [-5.035, 0.0, 0.0], [-0.238, 0.761, 39.016]], "species": ["Au", "Au", "Au", "V", "V", "O", "O", "O", "O", "C", "C", "C", "C", "C", "C", "C", "C", "C", "C", "C", "C", "C", "C", "C", "C", "C", "C", "C", "C", "C", "C", "C", "C", "C", "C", "C", "C", "C", "C", "C", "C", "C", "C", "C", "C", "C", "C", "C", "C", "C", "C", "C", "C", "C", "C", "C", "C", "C", "C", "C", "C", "C", "C", "C", "C", "C", "C", "C", "C", "C", "C", "C", "C", "C", "C", "C", "C", "C", "C", "C", "C", "C", "C", "C", "C", "C", "C", "C", "C", "O", "O", "O", "O", "V", "V", "Au", "Au", "Au", "Au", "Au", "V", "V", "Au", "Au", "Au", "Au", "V", "V", "Au"], "cartesian_positions_angstrom": [[-3.375, 3.749, -15.787], [-5.015, 1.57, -15.711], [-2.377, 1.563, -14.468], [-1.392, 3.738, -13.124], [-4.938, 1.512, -13.097], [-0.008, 0.017, -11.961], [-2.542, 4.353, -11.927], [-1.246, 2.213, -11.926], [-3.781, 2.191, -11.928], [-2.522, 4.363, -10.531], [-3.775, 2.185, -10.533], [-0.001, 4.374, -10.528], [-1.252, 2.195, -10.516], [-1.262, 0.736, -10.018], [-3.774, 0.735, -10.021], [-2.518, 2.913, -10.014], [0.004, 2.921, -10.012], [-1.259, 0.73, -8.475], [-3.775, 0.731, -8.477], [-2.516, 2.909, -8.473], [-5.031, 2.915, -8.472], [0.0, 1.458, -7.964], [-3.774, 3.641, -7.959], [-2.516, 1.457, -7.957], [-1.257, 3.639, -7.956], [0.001, 1.455, -6.421], [-3.774, 3.638, -6.419], [-1.255, 3.635, -6.416], [-2.514, 1.452, -6.418], [-3.772, 2.182, -5.909], [0.003, 4.362, -5.909], [-1.258, 2.181, -5.906], [-2.514, 4.361, -5.909], [-1.26, 2.183, -4.365], [-5.032, -0.0, -4.37], [-3.775, 2.18, -4.363], [-2.518, 0.001, -4.367], [-3.777, 0.725, -3.851], [-0.0, 2.91, -3.852], [-1.255, 0.726, -3.856], [-2.517, 2.91, -3.85], [-3.777, 0.727, -2.313], [0.0, 2.907, -2.313], [-1.259, 0.727, -2.313], [-2.518, 2.907, -2.313], [-2.518, 1.454, -1.799], [-3.777, 3.634, -1.799], [0.0, 1.454, -1.799], [-1.259, 3.634, -1.799], [-2.518, 1.454, -0.257], [-3.777, 3.634, -0.257], [0.0, 1.454, -0.257], [-1.259, 3.634, -0.257], [-1.259, 2.18, 0.257], [-2.518, 4.361, 0.257], [-3.777, 2.18, 0.257], [0.0, 4.361, 0.257], [-1.259, 2.18, 1.799], [-2.518, 4.361, 1.799], [-3.777, 2.18, 1.799], [0.0, 4.361, 1.799], [0.0, 2.907, 2.313], [-1.259, 0.727, 2.313], [-2.518, 2.907, 2.313], [-3.777, 0.727, 2.313], [0.003, 2.899, 3.853], [-1.258, 0.726, 3.854], [-2.52, 2.904, 3.852], [-3.779, 0.726, 3.853], [-2.518, 1.451, 4.364], [-1.258, 3.631, 4.363], [-3.778, 3.634, 4.369], [-5.034, 1.449, 4.367], [-1.263, 3.63, 5.908], [-2.524, 1.448, 5.908], [-0.005, 1.444, 5.904], [-3.784, 3.628, 5.911], [-1.261, 2.175, 6.418], [-3.785, 2.176, 6.422], [-0.008, 4.354, 6.423], [-2.526, 4.354, 6.414], [-1.264, 2.174, 7.96], [-2.528, 4.351, 7.957], [-3.781, 2.167, 7.966], [-0.008, 4.352, 7.965], [-2.516, 2.897, 8.47], [-1.274, 0.718, 8.471], [-0.0, 2.9, 8.477], [-3.788, 0.715, 8.48], [-2.491, 2.915, 9.882], [-5.021, 2.908, 9.874], [-3.793, 0.722, 9.874], [-1.284, 0.722, 9.891], [-1.113, 2.235, 11.057], [-2.67, 0.066, 11.07], [-3.205, 2.32, 12.678], [-0.76, 0.154, 12.904], [-3.297, 0.153, 14.418], [-0.178, 2.34, 14.634], [-2.591, 2.334, 16.056], [-0.933, 0.157, 16.007], [-0.219, 2.333, 17.368], [-3.615, 0.152, 17.415], [-1.018, 0.152, 18.773], [-2.741, 2.333, 19.037], [-0.139, 2.332, 20.377], [-3.546, 0.155, 20.441], [-2.806, 2.33, 21.795], [-1.186, 0.15, 21.755]]}, "structure_relaxed_in_r2scan": {"lattice_angstrom": [[0.0, 4.361, 0.0], [-5.035, 0.0, 0.0], [-0.169, 0.75, 38.963]], "species": ["Au", "Au", "Au", "V", "V", "O", "O", "O", "O", "C", "C", "C", "C", "C", "C", "C", "C", "C", "C", "C", "C", "C", "C", "C", "C", "C", "C", "C", "C", "C", "C", "C", "C", "C", "C", "C", "C", "C", "C", "C", "C", "C", "C", "C", "C", "C", "C", "C", "C", "C", "C", "C", "C", "C", "C", "C", "C", "C", "C", "C", "C", "C", "C", "C", "C", "C", "C", "C", "C", "C", "C", "C", "C", "C", "C", "C", "C", "C", "C", "C", "C", "C", "C", "C", "C", "C", "C", "C", "C", "O", "O", "O", "O", "V", "V", "Au", "Au", "Au", "Au", "Au", "V", "V", "Au", "Au", "Au", "Au", "V", "V", "Au"], "cartesian_positions_angstrom": [[-3.372, 3.765, -15.827], [-5.0, 1.586, -15.729], [-2.369, 1.582, -14.512], [-1.381, 3.723, -13.133], [-4.959, 1.534, -13.092], [-0.01, 0.018, -11.957], [-2.522, 4.371, -11.926], [-1.271, 2.21, -11.923], [-3.784, 2.198, -11.918], [-2.521, 4.348, -10.547], [-3.774, 2.169, -10.544], [-0.004, 4.358, -10.546], [-1.254, 2.182, -10.533], [-1.258, 0.72, -10.029], [-3.778, 0.718, -10.029], [-2.519, 2.899, -10.02], [0.002, 2.906, -10.021], [-1.26, 0.716, -8.48], [-3.777, 0.715, -8.477], [-2.514, 2.899, -8.475], [-5.029, 2.9, -8.477], [0.0, 1.445, -7.968], [-3.773, 3.624, -7.962], [-2.517, 1.446, -7.969], [-1.254, 3.625, -7.963], [0.001, 1.442, -6.426], [-3.773, 3.623, -6.421], [-1.26, 3.624, -6.422], [-2.522, 1.446, -6.427], [-3.779, 2.17, -5.905], [0.0, 4.35, -5.908], [-1.259, 2.17, -5.908], [-2.516, 4.355, -5.905], [-1.256, 2.17, -4.364], [-5.033, -0.009, -4.365], [-3.775, 2.172, -4.366], [-2.514, -0.008, -4.365], [-3.773, 0.72, -3.856], [0.003, 2.898, -3.855], [-1.256, 0.718, -3.854], [-2.516, 2.899, -3.857], [-3.777, 0.727, -2.313], [0.0, 2.907, -2.313], [-1.259, 0.727, -2.313], [-2.518, 2.907, -2.313], [-2.518, 1.454, -1.799], [-3.777, 3.634, -1.799], [0.0, 1.454, -1.799], [-1.259, 3.634, -1.799], [-2.518, 1.454, -0.257], [-3.777, 3.634, -0.257], [0.0, 1.454, -0.257], [-1.259, 3.634, -0.257], [-1.259, 2.18, 0.257], [-2.518, 4.361, 0.257], [-3.777, 2.18, 0.257], [0.0, 4.361, 0.257], [-1.259, 2.18, 1.799], [-2.518, 4.361, 1.799], [-3.777, 2.18, 1.799], [0.0, 4.361, 1.799], [0.0, 2.907, 2.313], [-1.259, 0.727, 2.313], [-2.518, 2.907, 2.313], [-3.777, 0.727, 2.313], [0.002, 2.908, 3.855], [-1.257, 0.727, 3.854], [-2.516, 2.908, 3.853], [-3.772, 0.729, 3.852], [-2.515, 1.457, 4.369], [-1.257, 3.635, 4.363], [-3.775, 3.638, 4.365], [-5.032, 1.454, 4.366], [-1.263, 3.632, 5.902], [-2.523, 1.452, 5.909], [-0.008, 1.452, 5.907], [-3.782, 3.633, 5.909], [-1.263, 2.181, 6.42], [-3.783, 2.178, 6.421], [-0.009, 4.362, 6.424], [-2.519, 4.359, 6.416], [-1.266, 2.179, 7.963], [-2.524, 4.359, 7.956], [-3.781, 2.177, 7.969], [-0.017, 4.362, 7.976], [-2.513, 2.911, 8.484], [-1.285, 0.734, 8.497], [-0.007, 2.903, 8.489], [-3.782, 0.718, 8.486], [-2.5, 2.906, 9.883], [-5.046, 2.897, 9.866], [-3.79, 0.72, 9.861], [-1.293, 0.736, 9.908], [-1.106, 2.238, 11.095], [-2.698, 0.026, 11.081], [-3.419, 2.29, 12.582], [-0.782, 0.158, 12.921], [-3.314, 0.131, 14.362], [-0.224, 2.332, 14.627], [-2.598, 2.322, 16.042], [-0.918, 0.143, 15.95], [-0.172, 2.324, 17.381], [-3.605, 0.143, 17.352], [-1.007, 0.147, 18.71], [-2.681, 2.327, 18.986], [-0.079, 2.33, 20.337], [-3.493, 0.148, 20.326], [-2.725, 2.332, 21.734], [-1.106, 0.154, 21.681]]}}], "run_times": ["structure search with the learned potential PET-MAD, 3 runs (96 to 109 atoms): 1,108 to 1,119 s each on 16 vCPUs (AMD EPYC).", "r²SCAN relaxation in our DFT code, 2 runs (100 to 109 atoms): 238 to 244 s each on 16 vCPUs (AMD EPYC).", "r²SCAN single point in our DFT code, 2 runs (100 to 109 atoms): 233 to 283 s each on 16 vCPUs (AMD EPYC)."]}